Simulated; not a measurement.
{"formula": "AlCr4S8", "space_group": "F-43m", "property": "plasma frequency and Fermi velocity", "method": {"name": "r²SCAN", "program": "The DFT code and BoltzTraP2 26.3.1", "known_error": "In our tests on 28 metals, its plasma frequencies missed the measured ones by 13% in the median and were mostly too high, most of all in the magnets Fe and FeSn, at 1.7 and 2.6 times the measured."}, "notes": ["BoltzTraP2 interpolated the bands from 84 irreducible k-points. The sums over the Fermi surface are at 300 K, without spin–orbit coupling. The plasma frequency is Drude's, unscreened. All electrons are taken to have one mean free path λ, which isn't calculated. Correlations that make electrons heavier are left out.", "These are the figures of the magnetic order that is given, and can change much with that order.", "The remaining notes are on the crystal's structure and ground state.", "Without a U, r²SCAN can turn an insulating sulfide or selenide with moments into a metal, as r²SCAN did GaV₄S₈ in our tests, though most such metals had no gap in HSE06 either.", "r²SCAN can give a metal moments that are too large, or that the real one lacks, and can choose the wrong order."], "structure": {"cell": {"a": 9.875}, "sites": [["Al", "4a", 0, 0, 0], ["Cr", "16e", 0.3823, 0.3823, 0.3823], ["S", "16e", 0.1329, 0.1329, 0.1329], ["S", "16e", 0.6188, 0.6188, 0.6188]], "relaxed_in": "r²SCAN", "starting_structure": "a calculated one from the Alexandria database"}, "values": {"plasma_frequency_eV": 0.81, "rms_fermi_velocity_1e5_m_per_s": 0.75, "resistivity_times_mean_free_path_1e-16_ohm_m2": 58.7, "spin_polarisation_of_current_percent": 100}, "ground_state": {"method": "r²SCAN", "program": "dft", "energy_above_hull_meV_per_atom": 21, "magnetic_order": "ferromagnetic"}, "notes_on_the_results": {"notes": ["The mean plasma frequency is 0.81 eV for the majority spin and 0.00 eV for the minority spin, which add in squares. In these sums the two spins have 0.82 and 0.00 states per eV and atom. With one relaxation time, the current's spin polarisation is 100%, in favour of the majority spin.", "The remaining notes are on the crystal's structure and ground state.", "The ground state's Fermi level lies less than 0.1 eV below a gap of about 1.1 eV, with 1 hole between them for every 13 atoms."]}, "run_times": {"this_property": ["r²SCAN single point with band energies, 5 runs (13 atoms, 8×8×8 k-mesh, spin-polarised): from 16 s (bands at 20 k-points) to 69 s (bands at 320 k-points) on 16 vCPUs (AMD EPYC), summing to 3.2 min.", "BoltzTraP2, band interpolation and Boltzmann transport, 3 runs (13 atoms, 8 bands): from 3 s (84 irreducible k-points) to 4 s (45 irreducible k-points) on 4 vCPUs, summing to 11 s.", "Together these used 53 vCPU-minutes."]}}